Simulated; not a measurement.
{"formula": "YZr", "space_group": "Pmmn", "property": "plasma frequency and Fermi velocity", "method": {"name": "r²SCAN", "program": "The DFT code and BoltzTraP2 26.3.1", "known_error": "In our tests on 28 metals, its plasma frequencies missed the measured ones by 13% in the median and were mostly too high, most of all in the magnets Fe and FeSn, at 1.7 and 2.6 times the measured."}, "notes": ["BoltzTraP2 interpolated the bands from 1118 irreducible k-points. The sums over the Fermi surface are at 300 K, without spin–orbit coupling. The plasma frequency is Drude's, unscreened. All electrons are taken to have one mean free path λ, which isn't calculated. Correlations that make electrons heavier are left out.", "These are the figures of the magnetic order that is given, and can change much with that order."], "caution": "The crystal's structure or ground state is in some doubt; see the notes after the results.", "structure": {"origin_choice": 2, "cell": {"a": 3.401, "b": 5.375, "c": 12.142}, "sites": [["Y", "2a", 0.25, 0.25, 0.0583], ["Y", "2b", 0.25, 0.75, 0.2236], ["Zr", "2a", 0.25, 0.25, 0.5341], ["Zr", "2b", 0.25, 0.75, 0.6836]], "relaxed_in": "r²SCAN", "starting_structure": "a calculated one from the Open Quantum Materials Database"}, "values": {"plasma_frequency_eV": 2.57, "rms_fermi_velocity_1e5_m_per_s": 2.53, "resistivity_times_mean_free_path_1e-16_ohm_m2": 20.5, "lowest_plasma_frequency_eV": 1.74, "highest_plasma_frequency_eV": 3.29, "resistivity_times_mean_free_path_along_best_axis_1e-16_ohm_m2": 12.9, "resistivity_times_mean_free_path_along_worst_axis_1e-16_ohm_m2": 42.8, "spin_polarisation_of_current_percent": -10}, "ground_state": {"method": "r²SCAN", "program": "dft", "energy_above_hull_meV_per_atom": 88, "magnetic_order": "ferromagnetic", "kind_of_order_is_decided_in_this_method": false}, "notes_on_the_results": {"notes": ["The plasma frequency is 3.29 eV along a, 2.45 along b and 1.74 along c, with a root mean square of 2.57.", "The resistivity times λ is 12.9 × 10⁻¹⁶ Ω m² along a, 22.1 along b and 42.8 along c, with a harmonic mean of 20.5.", "The mean plasma frequency is 1.73 eV for the majority spin and 1.90 eV for the minority spin, which add in squares. In these sums the two spins have 0.59 and 0.51 states per eV and atom, with root-mean-square velocities of 2.32 and 2.75 × 10⁵ m/s. With one relaxation time, the current's spin polarisation is 10%, in favour of the minority spin.", "The remaining notes are on the crystal's structure and ground state.", "Another structure of this formula, one from OQMD in space group Pbcm, lies 23 meV per atom below the crystal.", "The magnetic order is undecided, since the lowest states are too close to rank with confidence. DFT often gives a metal weak moments that the real one lacks, so this one's may not be real."]}, "run_times": {"this_property": ["r²SCAN single point with band energies, 8 runs (8 atoms, 396 k-points, spin-polarised): from 30 s (bands at 72 k-points) to 77 s (bands at 320 k-points) on 16 vCPUs (Intel Xeon), summing to 6.4 min.", "BoltzTraP2, band interpolation and Boltzmann transport, 4 runs (8 atoms): from 4 s (19 bands, 72 irreducible k-points) to 14 s (20 bands, 1,118 irreducible k-points) on 4 vCPUs (AMD EPYC), summing to 30 s.", "Together these used 1.7 vCPU-hours."]}}